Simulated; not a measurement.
{"formula": "C20H26N4O6", "space_group": "P-1", "property": "band gap", "method": {"name": "HSE06, without phonons or spin–orbit coupling, but for the values that name the coupling", "program": "dft", "known_error": "In our tests on crystals of molecules or rare-gas atoms, HSE06's gap was 2 to 4.6 eV narrower than our G₀W₀'s and 3.8 narrower than one measured band gap, though 0.3 above one edge of absorption."}, "notes": ["Coordinates of k are in the reciprocal axes of the conventional cell."], "values": {"band_gap_eV": 4.32, "gap_type": "indirect", "valence_top_at": "zone-boundary point k = (0.5, 0, 0.5)", "conduction_bottom_at": "zone-boundary point k = (0, 0, 0.5)", "least_direct_gap_eV": 4.57, "least_direct_gap_at": "zone-boundary point k = (0, 0, 0.5)", "band_gap_with_spin_orbit_eV": 4.32}, "structure": {"cell": {"a": 4.867, "b": 9.964, "c": 10.482, "alpha": 89.85, "beta": 74.47, "gamma": 86.27}, "sites": [["C", "2i", 0.0089, 0.2576, 0.2845], ["C", "2i", 0.0721, 0.1391, 0.3455], ["C", "2i", 0.0978, 0.3781, 0.3218], ["C", "2i", 0.1598, 0.7525, 0.8155], ["C", "2i", 0.2168, 0.1411, 0.443], ["C", "2i", 0.2437, 0.3799, 0.4194], ["C", "2i", 0.302, 0.2621, 0.4811], ["C", "2i", 0.2908, 0.784, 0.2043], ["C", "2i", 0.4754, 0.329, 0.8481], ["C", "2i", 0.4856, 0.0497, 0.9463], ["H", "2i", 0.0407, 0.3817, 0.046], ["H", "2i", 0.0052, 0.0449, 0.3158], ["H", "2i", 0.0513, 0.4723, 0.2773], ["H", "2i", 0.0703, 0.8362, 0.8839], ["H", "2i", 0.0828, 0.7404, 0.2334], ["H", "2i", 0.0993, 0.9089, 0.0794], ["H", "2i", 0.2383, 0.542, 0.837], ["H", "2i", 0.3076, 0.6385, 0.953], ["H", "2i", 0.2635, 0.0478, 0.4889], ["H", "2i", 0.3117, 0.4747, 0.4465], ["H", "2i", 0.3806, 0.7725, 0.7663], ["H", "2i", 0.3297, 0.8286, 0.2925], ["H", "2i", 0.4119, 0.2658, 0.5582], ["O", "2i", 0.2623, 0.0666, 0.9119], ["O", "2i", 0.369, 0.3877, 0.7652], ["O", "2i", 0.4109, 0.357, 0.9706], ["N", "2i", 0.1656, 0.6298, 0.8949], ["N", "2i", 0.283, 0.8847, 0.1059]], "relaxed_in": "r²SCAN+rVV10", "starting_structure": "a measured one from the Crystallography Open Database"}, "ground_state": {"method": "r²SCAN+rVV10", "program": "dft", "energy_above_hull_meV_per_atom": 137, "band_gap_eV": 3.5, "magnetic_order": "none"}, "notes_on_the_results": {"notes": ["Spin–orbit coupling doesn't change the gap in r²SCAN on this structure, and so is taken not to change HSE06's.", "The remaining notes are on the crystal's structure and ground state.", "Its volume ends 8% smaller than in the measured structure from which it began. The calculation leaves out thermal and zero-point expansion."]}, "run_times": {"this_property": ["HSE06 single point with band energies (56 atoms, 12 k-points, bands at 5 k-points): 24 s on 16 vCPUs (AMD EPYC).", "r²SCAN single point, 2 runs (56 atoms): 6 s (20 k-points) and 18 s (84 k-points) on 16 vCPUs.", "r²SCAN single point with band energies, 2 runs (56 atoms, 20 k-points): 32 s (bands at 44 k-points) and 40 s (bands at 88 k-points) on 16 vCPUs (Intel Xeon).", "r²SCAN+SOC single point with band energies (56 atoms, 20 k-points, with a search for the band edges over many further k-points): 23 s on 16 vCPUs (AMD EPYC).", "Together these used 38 vCPU-minutes.", "Of these, the runs added for a study of the band edges with spin–orbit coupling (methods run: r²SCAN, r²SCAN+SOC) used 32 vCPU-minutes.", "A calculation may also rest on runs that weren't added for it."]}}